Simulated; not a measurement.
{"material": "amorphous SiO₂/largely crystalline HfO₂ with an oxide layer of 75% Rb and 25% Y", "family": "dipole layers between amorphous silica and largely crystalline hafnia", "design": {"dopant": "Rb", "codopant": "Y", "share": 25}, "added_cations_1e14_per_cm2": {"Rb": 5.44, "Y": 1.81}, "method": "Learned potentials made this structure. NEP89 quenched the two films, and PET-MAD relaxed them, and then, with every mass set to 25 u, melted the middle of the stack at 5000 K, held it at 3200 K for 4.5 ps, cooled it to 1400 K in 9 ps and then to 100 K, and relaxed it. r²SCAN at 500 eV (PAW, Γ point, dipole correction) then relaxed it for up to 12 steps, towards 0.12 eV/Å. Atoms tagged 0 stayed where the potentials put them, and those tagged 2 moved as one body. The undoped stacks' and crystalline oxides' values were calculated beforehand in the DFT code, with the same PAW files. A threshold shift is the vacuum step of a blank, which is the same stack with a layer of HfO₂, less this stack's.", "check_against_measurements": "This method missed its check: for six elements, differences between mean shifts were 0.32 V off, where 0.25 was allowed and predicting no change gives 0.44. That supports a large change's direction, and not its size. The other quantities are unchecked. No measured shift was compared for Rb. Measured with Y alone, in other stacks: −0.14 V for 0.1 nm of its oxide, and −0.22 V for 0.7 nm (Zheng et al., IEEE Transactions on Electron Devices, 2022).", "limits": "There is no silicon channel, gate metal or fixed charge, and the layer was put at the interface by hand. The potentials have no explicit long-range electrostatics. PET-MAD's energies favour large dipoles more than r²SCAN's do, so it probably exaggerates differences between layers. The slab's free faces can set its gap. The melt's height is fixed by an assumed volume for each oxide, which the added thickness mostly repeats.", "note": "This is one small glass. Its step scatters from glass to glass by 0.6 to 1.2 V, depending on the layer, so only the mean of many is a prediction. A state's shares are as the DFT code divides it among the atoms, and another division would give other shares.", "zero_of_the_shifts": "The blank only adds HfO₂ to HfO₂, which should shift nothing, yet its vacuum step lies 0.26 ± 0.05 V from that of the stack with no layer, for an unknown cause. So the zero of these shifts is unsure by about that much, and those from the blank were mostly more negative than the measured ones.", "threshold_shift_of_all_cells_V": {"mean": -1.668, "standard_error": 0.107, "cells": 122, "mean_from_the_stack_with_no_layer": -1.406}, "r2SCAN": {"vacuum_step_hafnia_less_silica_eV": 0.41, "slab_gap_eV": 3.13, "highest_filled_state_shares": {"O": 0.95, "Si": 0.0, "Hf": 0.05, "Rb": 0.0, "Y": 0.0}, "lowest_empty_state_shares": {"O": 0.53, "Si": 0.08, "Hf": 0.03, "Rb": 0.31, "Y": 0.05}, "threshold_shift_V": -1.501, "largest_force_left_eV_per_angstrom": 0.311, "dopants": {"Rb": {"effective_coordination_number": 5.92, "oxygen_bond_angstrom": 2.931, "share_of_its_oxygens_on_Si": 0.44, "share_of_its_oxygens_on_Hf": 0.59}, "Y": {"effective_coordination_number": 5.22, "oxygen_bond_angstrom": 2.264, "share_of_its_oxygens_on_Si": 0.5, "share_of_its_oxygens_on_Hf": 0.5}}, "Si_O_Si_bridges": 45, "oxygens_on_one_Si": 6, "O_O_bonds": 0}, "structure_from_the_learned_potentials": {"cell_angstrom": [10.5, 10.5, 30.0], "elements": "O O O Si O O Si Si O O O O O O Si O O Si Si O O O Si O O Si Si Si Si O O O Si Si O O O O O O O O O Si O Si O O O O O O Si Si Si O Si O Si O Si O O Si O Si Si O O O O O O O Hf Hf O O O Hf O O O Hf O Hf Hf O O O O Hf O Hf O O Hf O Hf O Hf O O Hf O Hf O O O O O O Hf O O O O Hf Hf Hf O O O O O Hf O Hf O O O Hf Hf Hf O O Hf O Hf O O O O O Rb Rb Y O O Rb Rb Rb Y O O Rb O O", "tags": "01010100010011000111100111110000001010000111001100110011100000001111001121211112211112222111111121111222212212222111221122211112121121122122112111111111111111", "positions_angstrom": [[1.491, 1.993, 9.115], [2.547, 3.896, 10.922], [9.067, 2.102, 5.609], [3.934, 0.445, 11.288], [9.126, 8.83, 7.767], [2.43, 5.216, 13.52], [10.117, 4.784, 8.491], [3.852, 3.66, 6.778], [1.049, 8.034, 7.834], [3.09, 9.599, 10.841], [8.272, 7.332, 5.767], [5.706, 0.946, 8.336], [7.177, 2.152, 10.095], [0.388, 10.132, 9.332], [5.2, 6.271, 7.393], [8.322, 10.027, 5.572], [3.523, 3.583, 8.338], [0.547, 1.048, 10.07], [1.948, 4.078, 12.492], [0.32, 4.127, 12.401], [5.696, 8.512, 9.865], [2.605, 4.09, 5.866], [10.39, 8.672, 8.77], [1.229, 0.942, 11.539], [9.365, 6.314, 12.013], [8.375, 2.227, 11.221], [6.477, 9.4, 10.952], [9.651, 4.805, 11.561], [1.323, 4.971, 6.24], [8.034, 4.657, 5.963], [4.728, 7.453, 6.387], [4.507, 6.543, 8.84], [7.152, 0.854, 9.087], [3.943, 8.838, 6.683], [3.726, 7.318, 10.981], [4.949, 4.838, 6.688], [10.177, 4.811, 10.05], [9.481, 3.463, 7.787], [6.614, 1.457, 5.89], [8.233, 0.871, 7.868], [0.058, 4.29, 5.501], [7.606, 10.121, 10.027], [2.131, 2.708, 13.329], [4.211, 7.989, 9.529], [1.112, 4.947, 7.869], [1.286, 8.006, 6.221], [9.679, 1.852, 10.339], [3.784, 1.729, 10.298], [4.82, 10.1, 6.256], [6.773, 6.34, 7.654], [8.35, 3.833, 11.646], [9.725, 7.966, 10.072], [9.26, 3.594, 6.17], [5.319, 1.043, 6.746], [2.788, 2.847, 9.636], [2.689, 8.471, 13.355], [1.92, 1.136, 13.015], [9.29, 6.03, 7.852], [9.034, 8.709, 6.142], [0.013, 8.662, 5.493], [8.076, 6.075, 6.77], [2.578, 8.879, 5.832], [1.52, 6.485, 5.744], [8.101, 0.973, 6.245], [5.497, 0.129, 11.369], [2.641, 8.247, 11.795], [10.185, 7.668, 11.602], [7.014, 8.716, 12.277], [3.565, 8.89, 8.262], [4.25, 2.17, 6.35], [3.492, 0.727, 12.81], [8.251, 1.348, 12.536], [6.949, 5.432, 23.801], [0.401, 1.964, 21.795], [4.237, 5.67, 23.901], [3.74, 8.423, 20.145], [4.12, 10.206, 19.081], [1.412, 0.376, 20.332], [1.903, 3.603, 16.235], [4.354, 1.767, 23.94], [8.261, 0.318, 23.943], [3.169, 1.999, 18.448], [7.47, 4.088, 20.616], [0.71, 7.364, 18.096], [7.103, 6.724, 15.649], [7.019, 7.36, 23.114], [1.455, 3.626, 22.331], [5.316, 7.382, 24.333], [0.035, 3.55, 23.92], [8.17, 3.95, 16.53], [9.838, 3.496, 19.52], [5.012, 1.704, 19.565], [1.221, 9.936, 16.824], [1.426, 5.371, 15.482], [8.562, 1.307, 21.491], [2.055, 4.022, 20.418], [9.612, 9.14, 23.736], [2.626, 6.799, 20.964], [3.84, 5.179, 20.196], [10.072, 5.559, 15.013], [2.194, 0.182, 18.515], [8.078, 8.118, 24.507], [8.364, 6.243, 21.97], [9.228, 5.169, 23.494], [5.744, 2.016, 22.507], [9.925, 1.351, 19.976], [2.768, 2.176, 22.858], [4.948, 5.457, 22.086], [9.857, 9.963, 19.04], [2.383, 5.082, 23.337], [3.032, 0.059, 24.1], [8.536, 9.073, 22.025], [6.439, 3.938, 22.352], [6.057, 2.563, 18.166], [3.333, 9.517, 21.8], [2.264, 8.503, 18.81], [10.311, 6.829, 23.98], [4.227, 8.996, 23.57], [9.191, 5.37, 20.258], [9.84, 0.194, 17.244], [4.685, 3.717, 24.415], [5.545, 0.077, 24.06], [8.072, 3.357, 23.399], [4.899, 6.932, 19.639], [8.183, 5.589, 18.501], [1.72, 3.622, 18.277], [8.613, 1.531, 18.244], [9.439, 1.862, 23.277], [0.085, 5.171, 21.907], [0.26, 0.412, 23.887], [3.374, 4.826, 18.308], [7.84, 3.405, 18.37], [6.881, 0.177, 22.434], [8.628, 5.982, 16.446], [0.662, 1.66, 18.08], [2.93, 7.41, 23.796], [1.741, 0.28, 22.367], [9.106, 10.244, 15.432], [1.347, 6.887, 22.589], [5.852, 8.831, 22.167], [9.722, 7.808, 16.893], [0.704, 5.4, 17.621], [0.889, 8.856, 22.703], [6.241, 0.496, 20.497], [9.766, 2.699, 14.748], [5.288, 6.935, 13.593], [0.97, 8.852, 14.882], [1.947, 7.199, 16.047], [10.022, 8.704, 12.831], [7.572, 8.539, 19.496], [5.691, 4.523, 10.378], [4.726, 6.883, 16.99], [8.398, 9.937, 13.477], [4.8, 3.425, 20.581], [1.123, 0.413, 14.15], [4.4, 2.588, 15.879], [1.275, 7.497, 11.36], [10.277, 6.96, 19.774]]}, "structure_after_r2SCAN": {"cell_angstrom": [10.5, 10.5, 30.0], "elements": "O O O Si O O Si Si O O O O O O Si O O Si Si O O O Si O O Si Si Si Si O O O Si Si O O O O O O O O O Si O Si O O O O O O Si Si Si O Si O Si O Si O O Si O Si Si O O O O O O O Hf Hf O O O Hf O O O Hf O Hf Hf O O O O Hf O Hf O O Hf O Hf O Hf O O Hf O Hf O O O O O O Hf O O O O Hf Hf Hf O O O O O Hf O Hf O O O Hf Hf Hf O O Hf O Hf O O O O O Rb Rb Y O O Rb Rb Rb Y O O Rb O O", "tags": "01010100010011000111100111110000001010000111001100110011100000001111001121211112211112222111111121111222212212222111221122211112121121122122112111111111111111", "positions_angstrom": [[1.491, 1.993, 9.115], [2.616, 3.938, 10.804], [9.067, 2.102, 5.609], [3.97, 0.402, 11.232], [9.126, 8.83, 7.767], [2.722, 5.316, 13.265], [10.117, 4.784, 8.491], [3.852, 3.66, 6.778], [1.049, 8.034, 7.834], [3.157, 9.532, 10.741], [8.272, 7.332, 5.767], [5.706, 0.946, 8.336], [7.222, 2.117, 10.14], [0.424, 10.122, 9.314], [5.2, 6.271, 7.393], [8.322, 10.027, 5.572], [3.523, 3.583, 8.338], [0.58, 1.021, 10.092], [2.086, 4.157, 12.37], [0.465, 4.252, 12.357], [5.715, 8.488, 9.818], [2.605, 4.09, 5.866], [10.39, 8.672, 8.77], [1.324, 0.888, 11.526], [9.341, 6.275, 11.981], [8.386, 2.061, 11.337], [6.529, 9.364, 10.899], [9.68, 4.757, 11.584], [1.323, 4.971, 6.24], [8.034, 4.657, 5.963], [4.728, 7.453, 6.387], [4.507, 6.543, 8.84], [7.152, 0.854, 9.087], [3.943, 8.838, 6.683], [3.731, 7.253, 10.947], [4.949, 4.838, 6.688], [10.104, 4.75, 10.043], [9.481, 3.463, 7.787], [6.614, 1.457, 5.89], [8.233, 0.871, 7.868], [0.058, 4.29, 5.501], [7.63, 10.083, 9.95], [2.272, 2.79, 13.186], [4.211, 8.004, 9.533], [1.112, 4.947, 7.869], [1.286, 8.006, 6.221], [9.704, 1.773, 10.428], [3.801, 1.696, 10.252], [4.82, 10.1, 6.256], [6.773, 6.34, 7.654], [8.467, 3.689, 11.806], [9.747, 7.965, 10.08], [9.26, 3.594, 6.17], [5.319, 1.043, 6.746], [2.806, 2.82, 9.609], [2.815, 8.533, 13.242], [2.025, 1.214, 12.985], [9.29, 6.03, 7.852], [9.034, 8.709, 6.142], [0.013, 8.662, 5.493], [8.076, 6.075, 6.77], [2.578, 8.879, 5.832], [1.52, 6.485, 5.744], [8.101, 0.973, 6.245], [5.53, 0.088, 11.293], [2.659, 8.204, 11.722], [10.171, 7.653, 11.626], [7.035, 8.607, 12.18], [3.565, 8.89, 8.262], [4.25, 2.17, 6.35], [3.563, 0.708, 12.752], [8.166, 1.11, 12.583], [7.691, 5.754, 23.404], [1.159, 2.279, 21.378], [4.979, 5.991, 23.504], [4.514, 8.711, 19.801], [4.845, 10.485, 18.724], [2.042, 0.556, 19.929], [2.582, 3.845, 15.943], [5.095, 2.088, 23.543], [9.003, 0.64, 23.546], [3.918, 2.263, 18.132], [8.172, 4.481, 20.141], [1.458, 7.689, 17.73], [7.773, 7.678, 15.066], [7.76, 7.682, 22.718], [2.197, 3.947, 21.935], [6.057, 7.704, 23.937], [0.777, 3.871, 23.523], [8.135, 4.641, 16.119], [10.599, 3.913, 19.202], [5.725, 1.972, 19.258], [1.694, 10.011, 16.702], [1.894, 5.554, 15.294], [9.26, 1.718, 21.105], [2.837, 4.357, 20.044], [10.353, 9.462, 23.339], [3.398, 7.11, 20.578], [4.621, 5.489, 19.799], [10.503, 5.754, 14.84], [2.904, 0.446, 18.175], [8.819, 8.44, 24.11], [9.106, 6.564, 21.573], [9.969, 5.491, 23.098], [6.486, 2.338, 22.11], [10.606, 1.824, 19.602], [3.509, 2.498, 22.462], [5.689, 5.778, 21.689], [10.131, 10.578, 18.67], [3.125, 5.404, 22.941], [3.774, 0.38, 23.703], [9.278, 9.395, 21.629], [7.181, 4.26, 21.956], [6.776, 2.815, 17.876], [4.082, 9.87, 21.4], [3.077, 8.738, 18.413], [11.052, 7.151, 23.584], [4.968, 9.318, 23.173], [9.97, 5.769, 19.869], [10.448, 0.66, 16.876], [5.426, 4.038, 24.018], [6.287, 0.399, 23.664], [8.814, 3.678, 23.002], [5.678, 7.236, 19.237], [8.95, 6.052, 18.081], [2.482, 3.884, 17.981], [9.453, 2.322, 17.52], [10.18, 2.183, 22.88], [0.834, 5.501, 21.502], [1.001, 0.734, 23.491], [4.186, 5.087, 17.906], [8.396, 3.918, 18.012], [7.623, 0.498, 22.038], [9.034, 6.48, 16.026], [1.447, 1.965, 17.795], [3.672, 7.732, 23.399], [2.482, 0.602, 21.97], [9.32, 10.482, 15.416], [2.089, 7.209, 22.192], [6.594, 9.152, 21.77], [10.385, 8.008, 16.507], [1.47, 5.679, 17.401], [1.631, 9.178, 22.306], [7.006, 0.771, 20.1], [9.575, 2.891, 14.531], [5.325, 6.873, 13.384], [1.201, 8.963, 14.735], [2.521, 7.394, 15.732], [10.043, 8.667, 12.873], [8.226, 8.836, 19.146], [5.706, 4.504, 10.367], [5.242, 7.502, 16.649], [8.264, 9.544, 13.822], [5.554, 3.736, 20.224], [1.251, 0.591, 14.194], [5.286, 3.344, 15.753], [1.268, 7.456, 11.377], [11.034, 7.393, 19.431]]}, "run_times": ["melt and quench of 2 cells with the learned potential PET-MAD, 64 runs (158 atoms): 3,027 to 5,849 s each on 4 vCPUs (AMD EPYC).", "r²SCAN relaxation, 123 runs (158 atoms): 144 to 1,060 s each on 16 vCPUs (AMD EPYC, Intel Xeon).", "HSE06 single point, 4 runs (158 atoms): 428 to 952 s each on 16 vCPUs (AMD EPYC, Intel Xeon)."]}